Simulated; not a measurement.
{"material": "amorphous Ti₄₆Ta₃₄Al₂₀ oxide", "family": "optical oxide films and glasses", "design": {"base": "Ti", "second": "Al", "second_percent": 20, "third": "Ta", "third_percent": 34, "fourth": null, "fourth_percent": 0}, "nominal_atomic_percent": {"Al": 6.51, "O": 67.43, "Ta": 11.07, "Ti": 14.98}, "method": "One cell of this glass, which learned potentials quenched from the melt and DFT then relaxed. One cell's values scatter about the glass's. Springs kept the hot anions from pairing. So fast a quench leaves more disorder than a real glass has, and the composition may really crystallise or unmix. VASP then calculated the cells in r²SCAN+rVV10 at one k-point, without spin. A cell counts as relaxed if no force is over 0.15 eV/Å. A learned potential proposes how the ions follow a strain or a field, and directions in which it slides are pinned. That can leave one cell's modulus a fifth too high. The moduli are Voigt's averages, an upper bound. Neighbours are counted within 1.32 times the cation's usual distance to its three nearest anions, and their means are over the cations. The mean bond length averages each kind of bond's median. The formation energy is from the elements' crystals and molecules, whose runs had their own cutoff and k-meshes, with no correction. The electrons' responses are plain r²SCAN's. The spectrum is of independent electrons on a finer mesh, with the empty bands raised by HSE06's shift. Tauc's line is fitted where α is 30,000 to 200,000 per cm, and no gap is given where it ends well below the cells' lowest transitions. The index is at 633 nm, from ε∞ in a finite field, with that spectrum's dispersion.", "check_against_measurements": {"summary": "Against measurements on dense films and bulk glasses of oxides and oxynitrides, this method's mean error, and its root-mean-square error in a change, were: density 1% low and 5% (45 cases); Young's modulus 18% low and 21% (29 cases); index 1% high and 3% (34 cases); dielectric constant κ 3% low and 37% (76 cases); Tauc gap 13% low and 23% (31 cases, and 1 with no value). Over amorphous materials of all sorts, they were 1% high and 2% for 50 bond lengths, and 1% high and 13% for 53 coordination numbers. No formation energy or thermal conductivity was compared.", "properties": {"density": {"bar": "met", "least_change_taken_as_resolved": "12%"}, "Young's modulus": {"bar": "missed, with an error in a change of 21% (23% among films), against a bar of 11% and 64% for predicting no change", "least_change_taken_as_resolved": "26%"}, "refractive index": {"bar": "missed, with an error in a change of 4.1% among films, against a bar of 3.5% and 19% for predicting no change", "least_change_taken_as_resolved": "7%"}, "dielectric constant κ": {"bar": "missed, with an error in a change of 37% (45% among films), against a bar of 15% and 90% for predicting no change", "least_change_taken_as_resolved": "57%"}, "Tauc gap": {"bar": "missed, with an error in a change of 23%, against a bar of 9% and 39% for predicting no change", "least_change_taken_as_resolved": "26%"}, "mean bond length": {"bar": "missed, with an error in a change of 2.7% among films, against a bar of 2% and 22% for predicting no change", "least_change_taken_as_resolved": "4%"}, "mean coordination number": {"bar": "missed, with an error in a change of 13% (15% among films), against a bar of 10% and 69% for predicting no change", "least_change_taken_as_resolved": "17%"}}}, "atoms_in_the_cell": {"Al": 6, "O": 69, "Ta": 12, "Ti": 15}, "density_g_per_cm3": 5.261, "youngs_modulus_gpa": 99.765, "mean_coordination": 5.364, "mean_bond_length_angstrom": 1.93, "formation_energy_ev_per_atom": -3.138, "bulk_modulus_gpa": 79.209, "shear_modulus_gpa": 38.666, "failures": [], "structure_from_the_learned_potential": {"cubic_cell_side_angstrom": 10.961, "positions_angstrom": {"Al": [[3.703, 8.83, 2.473], [4.45, 1.995, 2.934], [3.368, 1.069, 0.185], [3.453, 4.094, 10.235], [1.466, 3.125, 8.439], [6.53, 5.475, 5.568]], "O": [[1.233, 1.363, 1.399], [5.193, 6.805, 9.292], [5.877, 10.347, 0.34], [8.479, 8.195, 4.585], [2.867, 7.819, 3.742], [10.083, 0.696, 3.004], [2.424, 10.746, 10.322], [4.122, 2.216, 6.01], [7.489, 3.466, 9.731], [5.13, 6.034, 2.089], [10.585, 7.062, 3.246], [6.055, 6.864, 4.6], [3.223, 3.459, 8.577], [8.265, 5.67, 6.012], [5.974, 1.311, 3.55], [9.832, 8.103, 6.775], [2.953, 1.505, 3.671], [1.062, 4.252, 9.79], [9.873, 2.714, 0.342], [5.874, 0.875, 7.86], [2.555, 1.081, 7.545], [9.971, 6.111, 0.067], [4.521, 1.185, 9.768], [8.034, 5.74, 3.07], [1.123, 7.106, 9.405], [3.027, 5.697, 10.884], [5.141, 9.404, 8.59], [5.22, 9.42, 3.023], [9.577, 8.012, 9.167], [6.942, 2.215, 6.284], [7.37, 8.073, 7.236], [7.562, 9.022, 9.947], [3.312, 10.268, 5.448], [5.878, 5.758, 7.194], [4.802, 3.623, 2.578], [0.932, 9.057, 4.699], [8.92, 3.011, 7.608], [8.314, 10.594, 7.725], [10.227, 5.591, 7.654], [0.847, 4.426, 1.29], [0.01, 9.73, 2.182], [1.872, 9.382, 7.495], [6.784, 6.771, 0.397], [2.815, 2.759, 0.197], [7.759, 0.929, 1.505], [8.155, 0.336, 4.871], [10.141, 10.476, 5.928], [0.831, 1.734, 9.361], [4.024, 8.18, 0.87], [7.834, 6.043, 9.073], [5.165, 4.575, 10.437], [5.788, 3.374, 8.079], [10.918, 9.956, 8.81], [9.079, 8.472, 1.103], [6.562, 4.057, 4.482], [9.236, 2.677, 5.022], [10.388, 5.015, 4.823], [0.736, 3.324, 6.866], [1.422, 7.149, 6.572], [0.917, 1.069, 4.818], [7.313, 3.617, 1.5], [9.597, 10.835, 0.063], [2.366, 9.966, 2.465], [1.404, 7.298, 1.294], [4.421, 0.899, 1.572], [7.583, 9.73, 2.65], [6.497, 9.534, 5.457], [4.15, 7.819, 6.438], [7.623, 0.956, 9.74]], "Ta": [[2.722, 1.033, 5.528], [4.788, 6.599, 0.36], [8.079, 2.423, 0.302], [0.466, 8.103, 7.976], [0.945, 8.262, 2.922], [2.464, 8.465, 5.686], [5.518, 7.808, 7.688], [8.474, 7.317, 10.783], [8.434, 9.597, 6.023], [9.007, 10.057, 9.407], [10.061, 4.094, 6.414], [0.914, 5.966, 0.055]], "Ti": [[6.153, 10.876, 2.051], [6.605, 8.497, 4.039], [6.247, 4.651, 2.658], [9.946, 0.956, 4.818], [8.756, 6.69, 7.576], [6.249, 4.964, 8.997], [9.153, 10.319, 1.785], [5.842, 10.823, 9.549], [9.181, 6.329, 4.195], [7.308, 2.151, 4.677], [0.806, 2.935, 0.33], [1.153, 0.384, 2.822], [7.375, 2.217, 8.166], [1.538, 0.079, 8.864], [4.437, 2.049, 7.854]]}}, "structure_relaxed_by_dft": {"cubic_cell_side_angstrom": 10.946, "positions_angstrom": {"Al": [[3.691, 8.808, 2.474], [4.43, 1.987, 2.917], [3.353, 1.052, 0.174], [3.483, 4.076, 10.222], [1.441, 3.158, 8.44], [6.536, 5.463, 5.562]], "O": [[1.251, 1.345, 1.365], [5.181, 6.761, 9.293], [5.897, 10.348, 0.336], [8.475, 8.19, 4.596], [2.854, 7.796, 3.741], [10.088, 0.745, 2.988], [2.409, 10.707, 10.313], [4.139, 2.186, 6.0], [7.506, 3.478, 9.732], [5.095, 6.035, 2.108], [10.487, 7.077, 3.118], [6.047, 6.876, 4.647], [3.205, 3.453, 8.567], [8.274, 5.646, 5.997], [5.946, 1.302, 3.544], [9.814, 8.119, 6.766], [2.935, 1.51, 3.658], [1.024, 4.258, 9.796], [9.881, 2.731, 0.372], [5.883, 0.864, 7.853], [2.58, 1.025, 7.526], [9.963, 6.1, 0.108], [4.504, 1.161, 9.742], [7.979, 5.75, 3.068], [1.124, 7.096, 9.433], [3.029, 5.67, 10.872], [5.123, 9.365, 8.575], [5.216, 9.395, 3.008], [9.559, 7.982, 9.148], [6.934, 2.201, 6.273], [7.352, 8.073, 7.203], [7.528, 8.991, 9.887], [3.296, 10.207, 5.386], [5.918, 5.725, 7.207], [4.777, 3.615, 2.556], [0.87, 8.953, 4.721], [8.892, 3.054, 7.584], [8.302, 10.566, 7.726], [10.226, 5.629, 7.643], [0.887, 4.415, 1.327], [0.009, 9.74, 2.192], [1.854, 9.353, 7.459], [6.778, 6.746, 0.42], [2.823, 2.749, 0.186], [7.741, 0.933, 1.532], [8.155, 0.368, 4.826], [10.125, 10.504, 5.926], [0.848, 1.732, 9.328], [4.021, 8.197, 0.86], [7.841, 6.059, 9.077], [5.184, 4.549, 10.453], [5.779, 3.359, 8.093], [10.898, 9.921, 8.811], [9.073, 8.53, 1.031], [6.529, 4.051, 4.474], [9.213, 2.725, 5.004], [10.415, 5.067, 4.799], [0.709, 3.336, 6.861], [1.416, 7.096, 6.588], [0.92, 1.028, 4.811], [7.296, 3.595, 1.506], [9.573, 10.889, 0.061], [2.35, 9.937, 2.495], [1.446, 7.288, 1.31], [4.405, 0.884, 1.563], [7.592, 9.718, 2.662], [6.498, 9.563, 5.42], [4.129, 7.761, 6.454], [7.627, 0.969, 9.728]], "Ta": [[2.727, 0.998, 5.518], [4.769, 6.601, 0.368], [8.091, 2.406, 0.308], [0.466, 8.06, 7.981], [0.929, 8.258, 2.918], [2.456, 8.411, 5.678], [5.514, 7.759, 7.684], [8.467, 7.283, 10.767], [8.432, 9.603, 6.005], [8.995, 10.037, 9.411], [10.035, 4.139, 6.38], [0.931, 5.952, 0.087]], "Ti": [[6.146, 10.859, 2.061], [6.595, 8.487, 4.029], [6.221, 4.641, 2.637], [9.928, 0.995, 4.802], [8.743, 6.711, 7.564], [6.275, 4.94, 9.022], [9.146, 10.325, 1.775], [5.837, 10.781, 9.52], [9.176, 6.342, 4.153], [7.283, 2.17, 4.656], [0.817, 2.937, 0.349], [1.158, 0.406, 2.818], [7.369, 2.226, 8.152], [1.527, 0.066, 8.85], [4.424, 2.029, 7.838]]}}, "run_times": ["melt and quench on the learned potential PET-MAD-S 1.6 (with VASP's single points, to correct its pressure), 6 runs (101 to 104 atoms): 6,769 to 15,631 s each on 4 vCPUs (AMD EPYC).", "r²SCAN+rVV10 relaxation in VASP, 6 runs (101 to 104 atoms): 433 to 2,782 s each on 16 vCPUs (AMD EPYC).", "r²SCAN response to a field in VASP, 4 runs (101 to 102 atoms): 918 to 2,012 s each on 16 vCPUs (AMD EPYC, Intel Xeon).", "r²SCAN+rVV10 force constants in VASP, 4 runs (101 to 102 atoms): 611 to 878 s each on 16 vCPUs (AMD EPYC).", "r²SCAN+rVV10 elastic constants in VASP, 6 runs (101 to 104 atoms): 1,100 to 2,607 s each on 16 vCPUs (AMD EPYC, Intel Xeon).", "HSE06 levels in VASP, 4 runs (101 to 102 atoms): 134 to 275 s each on 16 vCPUs (AMD EPYC, Intel Xeon).", "r²SCAN optical spectrum in VASP, 4 runs (101 to 102 atoms): 748 to 884 s each on 16 vCPUs (AMD EPYC)."]}